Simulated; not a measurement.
{"formula": "Mg3Ga12Al", "space_group": "P4/mmm", "property": "Bader charges", "method": {"name": "r²SCAN, with Bader's analysis of the density", "program": "our DFT code", "known_error": "In our tests on over 100 crystals, our DFT code's and VASP's mean charges of an element differed by 0.01 e in the median, and by about 0.3 e at most, in perchlorates, where our DFT code's match a calculation with all the electrons."}, "notes": ["Sites are numbered by element in the order of the structure's list, and are given only where an element's atoms differ by 0.05 e or more.", "A Bader charge is not an oxidation state: in a salt it's usually smaller, and in an alloy it also counts how the atoms share the space.", "Our own script averages the atoms' charges, and gives any maximum of the density on a bond between two like atoms of a non-metal or metalloid to those atoms.", "Electrons between the atoms, as in an electride, count as an atom's unless the density has a maximum there."], "values": {"mean_charges_e": {"Mg": 1.58, "Ga": -0.45, "Al": 0.68}, "charges_of_unlike_sites_e": {"Ga1": -0.51, "Ga2": -0.19, "Ga3": -0.51, "Ga4": -0.54, "Ga5": -0.38}, "mean_basin_volumes_Å3": {"Mg": 6.2, "Ga": 20.8, "Al": 14.1}}, "structure": {"cell": {"a": 4.151, "c": 16.377}, "sites": [["Mg", "1a", 0, 0, 0], ["Mg", "2g", 0, 0, 0.251], ["Ga", "1c", 0.5, 0.5, 0], ["Ga", "1d", 0.5, 0.5, 0.5], ["Ga", "2h", 0.5, 0.5, 0.2509], ["Ga", "4i", 0, 0.5, 0.1257], ["Ga", "4i", 0, 0.5, 0.3781], ["Al", "1b", 0, 0, 0.5]], "relaxed_in": "r²SCAN", "starting_structure": "a calculated one from the Alexandria database"}, "ground_state": {"method": "r²SCAN", "program": "our DFT code", "energy_above_hull_meV_per_atom": 92, "magnetic_order": "none"}, "run_times": {"this_property": ["Our DFT code, r²SCAN single point with Bader charges (16 atoms, 768 k-points): 19 s on 16 vCPUs (AMD EPYC)."]}}